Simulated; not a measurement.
{"series": "Cu(cyclo[CH2CH2CHCHCH2CHCHCH])*, on the clean faces of conductors", "what_changes": "the face", "about": "These values are gathered from the members' own records, and the series may have further members that aren't given here. A pair of members is compared in the methods that have both. The methods disagree on it if two put it in opposite orders, each by more than any stated margin, and it's otherwise too close to tell if one is within that margin. Signs are counted likewise. A percentage is null where the mean size is within the margin. Agreement between methods doesn't show that they're right.", "quantities": [{"quantity": "the energy of Cu(solid) + 8 CH4(g) → Cu(cyclo[CH2CH2CHCHCH2CHCHCH])* + 10.5 H2(g), in eV", "methods_and_checks": ["Plane-wave PAW DFT. rev-vdW-DF2 made the structures and vibrations, from starts that learned potentials proposed, and r²SCAN+rVV10, optB88-vdW and RPBE are single points on those structures. optB88-vdW is close kin to rev-vdW-DF2, so their agreement shows little, and RPBE has no dispersion, so it binds large fragments too weakly. A star marks what is adsorbed. Each fragment is alone in its cell on a clean face, where a film that grows is crowded and rough. Energies are electronic, with no zero-point energy unless they say so. Against 9 binding energies of H, O and small molecules on Ru, Rh and Ir, derived from measurements, the mean absolute error was 0.33 eV (29% of the mean size) in rev-vdW-DF2, 0.49 (43%) in r²SCAN+rVV10, 0.33 (29%) in optB88-vdW and 0.29 (25%) in RPBE. In rev-vdW-DF2, all of them were too strong. RPBE's error is mostly that of NH₃ and two alkanes, which it binds too weakly or not at all. In rev-vdW-DF2, 7 differences between them of over 0.2 eV (0.61 on average) were 25% off, and 100% had the right sign. So rev-vdW-DF2 missed our pass mark (0.2 eV and 25%, with differences under 50% off and 85% right in sign). Trends between faces are barely tested. No measured case had a halogen, a precursor or a large ligand, or was on Mo or a compound. In all 26 whole reactions that were checked against tabulated enthalpies (of metal halides, carbonyls and RuO₄), all four methods put the way from the gaseous precursor to the film too far uphill, by a mean 1.6 to 1.9 eV a molecule (47% to 57% of the mean size). Their spread doesn't show this error, and how it's shared among the steps is unknown."], "members": [{"member": "Cu(111)", "rev-vdW-DF2": 8.5, "r²SCAN+rVV10": 9.37, "optB88-vdW": 8.34, "RPBE": 10.63}, {"member": "η₂-CuAl(001)", "rev-vdW-DF2": 7.69, "r²SCAN+rVV10": 8.78, "optB88-vdW": 7.51, "RPBE": 10.11}, {"member": "θ-CuAl₂(001)", "rev-vdW-DF2": 7.39, "r²SCAN+rVV10": 8.3, "optB88-vdW": 7.27, "RPBE": 9.7}, {"member": "θ-CuAl₂(101)", "rev-vdW-DF2": 7.79, "r²SCAN+rVV10": 8.65, "optB88-vdW": 7.68, "RPBE": 9.96}], "agreement": {"margin": 0.05, "all methods but RPBE": {"on_each_member's_sign": {"agree": 4, "disagree": 0}, "on_each_pair's_order": {"agree": 5, "disagree": 1}}, "all methods": {"on_each_member's_sign": {"agree": 4, "disagree": 0}, "on_each_pair's_order": {"agree": 5, "disagree": 1}}, "r²SCAN+rVV10 against rev-vdW-DF2": {"on_each_member's_sign": {"agree": 4, "disagree": 0}, "on_each_pair's_order": {"agree": 5, "disagree": 1}, "mean_difference": 0.932, "mean_absolute_difference_as_percent_of_the_mean_size": 11.9, "mean_absolute_difference_in_changes_between_members_as_percent_of_their_mean_size": 21.3}, "optB88-vdW against rev-vdW-DF2": {"on_each_member's_sign": {"agree": 4, "disagree": 0}, "on_each_pair's_order": {"agree": 6, "disagree": 0}, "mean_difference": -0.143, "mean_absolute_difference_as_percent_of_the_mean_size": 1.8, "mean_absolute_difference_in_changes_between_members_as_percent_of_their_mean_size": 7.3}, "RPBE against rev-vdW-DF2": {"on_each_member's_sign": {"agree": 4, "disagree": 0}, "on_each_pair's_order": {"agree": 5, "disagree": 1}, "mean_difference": 2.26, "mean_absolute_difference_as_percent_of_the_mean_size": 28.8, "mean_absolute_difference_in_changes_between_members_as_percent_of_their_mean_size": 29.4}}}]}